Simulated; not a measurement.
{"formula": "La3MnFeS7", "space_group": "P6_3", "property": "surface energy and band edges", "of": {"face": "(1 1 -2 0)", "termination": "La, with LaS2 at 0.68 Å beneath it as cut"}, "method": {"name": "r²SCAN on a slab, with HSE06 for the band edges that are marked so", "program": "dft", "known_error": "Magnets with a gap are untested, and on ten faces of other crystals ionisation energies were on average 0.8 eV too low in r²SCAN and 0.4 eV off in HSE06, and up to 1.7 and 1.1 too low."}, "notes": ["The slab was started in the crystal's magnetic order, and no other was tried at the face.", "The band edges are the crystal's own, and leave out the face's states in the gap.", "The moments are sizes, for each element's outermost atoms, however deep those lie. Each is within a sphere whose radius is about 0.4 of its atom's shortest bond, so a change in that bond at the face changes the value by that alone.", "The cut isn't flat, but goes round some atoms.", "The cut breaks 15.0 La–S (2.87 to 3.43 Å) bonds per nm², for the two new faces together.", "The slab's atoms weren't shaken in DFT, so any distortion that orders the orbitals at the face may have been missed. In our tests with a U on six faces whose ions have a choice of orbitals, shaking lowered two surface energies, by 12 and 23%.", "The slab is bare and stoichiometric. A learned potential (PET-OMat) chose its cut and starting positions, from which r²SCAN relaxed it, with its middle held. A reconstruction may have been missed.", "The remaining notes are on the crystal's structure and ground state.", "r²SCAN can choose the wrong magnetic order, or give one to a crystal that really has none."], "caution": "The crystal's structure or ground state is in some doubt; see the notes after the results.", "values": {"surface_energy_J_per_m2": 0.78, "ionisation_energy_eV": 3.93, "electron_affinity_eV": 2.74, "ionisation_energy_hse06_eV": 4.5, "electron_affinity_hse06_eV": 2.17, "gap_at_face_eV": 0.56, "filled_surface_states_above_valence_top_eV": 0.18, "empty_surface_states_below_conduction_bottom_eV": 0.45, "tensile_surface_stress_averaged_over_directions_N_per_m": 0.3, "outer_atoms_move_out_from_slab_middle_A": {"La": -0.41}, "moment_within_spheres_of_topmost_atoms_μB": {"Fe": 3.53, "Mn": 4.2}, "their_moment_within_spheres_in_the_crystal_μB": {"Fe": 3.53, "Mn": 4.23}}, "structure": {"cell": {"a": 10.28, "c": 6}, "sites": [["La", "6c", 0.1396, 0.3755, 0], ["Mn", "2a", 0, 0, 0.2261], ["Fe", "2b", "1/3", "2/3", 0.5844], ["S", "2b", "1/3", "2/3", 0.2129], ["S", "6c", 0.0871, 0.2335, 0.4689], ["S", "6c", 0.1012, 0.5828, 0.7249]], "relaxed_in": "r²SCAN", "starting_structure": "a calculated one from the Materials Project", "slab": {"atoms": 72, "thickness_A": 15.4, "surface_cell": {"a": 6.0, "b": 17.81, "gamma": 90.0}}}, "ground_state": {"method": "r²SCAN", "program": "dft", "energy_above_hull_meV_per_atom": 0, "magnetic_order": "antiferromagnetic"}, "notes_on_the_results": {"notes": ["The remaining notes are on the crystal's structure and ground state.", "Without a U, the gap in r²SCAN of a compound with moments on an open d shell can be several times too narrow."]}, "run_times": {"this_property": ["The learned potential PET-OMat, first guess at the structure, which DFT may not use (24 atoms): 11 s on 4 vCPUs (AMD EPYC).", "The learned potential PET-OMat, screening and relaxations of candidate slabs, 6 runs: from 67 s (at most 96 atoms, 1 face) to 5.6 min (at most 96 atoms, 12 faces) on 16 vCPUs, summing to 15 min.", "r²SCAN single point, 13 runs (spin-polarised): from 29 s (48 atoms, 4 k-points, cell with vacuum) to 10 min (120 atoms, 4 k-points, cell with vacuum) on 16 vCPUs, summing to 43 min.", "r²SCAN single point, 3 runs (24 atoms, spin-polarised): from 37 s (16 k-points) to 89 s (24 k-points) on 4 vCPUs (AMD EPYC), summing to 3.5 min.", "r²SCAN single point, 2 runs (120 atoms, 30 k-points, spin-polarised, cell with vacuum): 21 to 31 min each on 32 vCPUs.", "r²SCAN relaxation in a fixed cell, 4 runs (spin-polarised, cell with vacuum): from 75 s (48 atoms, 6 k-points, 6 steps) to 4.7 min (72 atoms, 12 k-points, 6 steps) on 16 vCPUs (AMD EPYC), summing to 10 min.", "r²SCAN single point with band energies, 2 runs (72 atoms, bands at 17 k-points, spin-polarised, cell with vacuum): 4.0 min (8 k-points) and 5.0 min (15 k-points) on 16 vCPUs (AMD EPYC).", "r²SCAN single point with band energies (24 atoms, 16 k-points, bands at 1 k-point, spin-polarised): 43 s on 4 vCPUs (AMD EPYC).", "HSE06 single point with band energies (24 atoms, 16 k-points, bands at 4 k-points, spin-polarised): 2.5 min on 16 vCPUs (AMD EPYC).", "HSE06 single point, 3 runs (48 atoms, spin-polarised, cell with vacuum): from 2.4 min (4 k-points) to 4.9 min (6 k-points) on 16 vCPUs (AMD EPYC), summing to 12 min.", "r²SCAN relaxation in a fixed cell, 2 runs (spin-polarised, cell with vacuum): 1.9 min (48 atoms, 3 k-points, 8 steps) and 3.6 min (72 atoms, 8 k-points, 5 steps) on 16 vCPUs (AMD EPYC).", "r²SCAN single point, 8 runs (spin-polarised): from 23 s (24 atoms, 28 k-points) to 5.1 min (120 atoms, 4 k-points, cell with vacuum) on 16 vCPUs (AMD EPYC), summing to 19 min.", "r²SCAN single point, 2 runs (120 atoms, 25 k-points, spin-polarised, cell with vacuum): 20 to 31 min each on 32 vCPUs (Intel Xeon).", "r²SCAN single point with band energies (72 atoms, 10 k-points, bands at 17 k-points, spin-polarised, cell with vacuum): 5.7 min on 16 vCPUs (AMD EPYC).", "Together these used 88 vCPU-hours.", "These runs were for 8 cuts of its faces together."]}}